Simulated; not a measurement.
{"formula": "CrPTeS3", "space_group": "C2/m", "property": "band gap", "method": {"name": "HSE06, without phonons or spin–orbit coupling, but for the values that name the coupling", "program": "dft", "known_error": "In our tests on 44 magnetic insulators of 3d metals, HSE06 missed the measured gap, mostly an edge of absorption, by 0.7 eV on average, and was usually too wide."}, "notes": ["Whether the gap is direct is judged in the zone of the magnetic cell, which is twice as large as the crystal's primitive cell and folds its bands.", "HSE06 can open a false gap in a magnetic chalcogenide, pnictide or intermetallic compound of V, Cr, Fe, Co or Ni that is really a metal, or make a real gap far too wide: in one of our tests three times the measured one.", "That is with the moments along c, and is only an estimate, since a magnet's band edges may be other states in the two methods.", "The remaining notes are on the crystal's structure and ground state.", "r²SCAN+rVV10 can choose the wrong magnetic order, or give one to a crystal that really has none."], "structure": {"cell": {"a": 11.77, "b": 7.607, "c": 6.243, "beta": 90.88}, "sites": [["Cr", "4g", 0, 0.2287, 0], ["P", "4i", 0.1939, 0, 0.1565], ["Te", "4i", 0.4033, 0, 0.222], ["S", "4i", 0.1222, 0, 0.8485], ["S", "8j", 0.1356, 0.2253, 0.2884]], "relaxed_in": "r²SCAN+rVV10", "starting_structure": "a calculated one from the Open Quantum Materials Database"}, "values": {"band_gap_eV": 1.57, "gap_type": "indirect", "least_direct_gap_eV": 1.97, "band_gap_with_spin_orbit_eV": 1.55}, "ground_state": {"method": "r²SCAN+rVV10", "program": "dft", "energy_above_hull_meV_per_atom": 70, "band_gap_eV": 1.08, "band_gap_with_spin_orbit_eV": 1.05, "magnetic_order": "antiferromagnetic"}, "notes_on_the_results": {"notes": ["The gap with spin–orbit coupling is HSE06's, less the 0.02 eV that the coupling takes from the gap in r²SCAN+rVV10 on this structure."]}, "run_times": {"this_property": ["HSE06 single point with band energies (24 atoms, 18 k-points, bands at 8 k-points, spin-polarised): 52 s on 32 vCPUs (AMD EPYC).", "PBEsol+U single point (24 atoms, 4 k-points, spin-polarised): 10 s on 4 vCPUs (AMD EPYC).", "HSE06 single point (24 atoms, 18 k-points, spin-polarised): 2.0 min on 32 vCPUs (Intel Xeon).", "Together these used 91 vCPU-minutes."]}}